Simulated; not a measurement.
{"formula": "CaGa4S7", "space_group": "Pmn2_1", "property": "spin–orbit splittings at the band edges", "method": {"name": "r²SCAN with spin–orbit coupling", "program": "dft", "known_error": "In our tests on 11 semiconductors with no atom heavier than tellurium, r²SCAN's split-off energies were typically 5% under the measured ones (in Carrier and Wei, arXiv:cond-mat/0403409), while its gaps are usually too narrow, and its spin splittings have had only one test against measurement (Sakano et al., arXiv:1205.3005)."}, "notes": ["The bands, and so the gap, were made self-consistent with spin–orbit coupling, with no atom moved.", "Coordinates of k are in the reciprocal axes of the conventional cell.", "The remaining notes are on the crystal's structure and ground state.", "The gap in r²SCAN is typically 20 to 30% too narrow, by our tests."], "caution": "The crystal's structure or ground state is in some doubt; see the notes after the results.", "structure": {"cell": {"a": 15.045, "b": 6.263, "c": 6.08}, "sites": [["Ca", "2a", 0, 0.0804, 0], ["Ga", "4b", 0.1208, 0.6514, 0.2266], ["Ga", "4b", 0.2508, 0.1665, 0.2379], ["S", "2a", 0, 0.8195, 0.3668], ["S", "4b", 0.1167, 0.3032, 0.3202], ["S", "4b", 0.1158, 0.7248, -0.1399], ["S", "4b", 0.2511, 0.187, -0.1459]], "relaxed_in": "r²SCAN", "starting_structure": "a guess, made by putting other elements into a known structure and scaling its cell"}, "values": {"r²SCAN_gap_without_the_coupling_eV": 3.18, "r²SCAN_gap_with_the_coupling_eV": 3.18, "valence_top_at": "near k = (0.08, 0.5, 0)", "conduction_bottom_at": "Γ", "valence_spin_splitting_meV": 1, "valence_spin_splitting_coefficient_α_eV_Å": "under 0.05", "conduction_spin_splitting_meV": 0, "conduction_spin_splitting_coefficient_α_eV_Å": "under 0.05"}, "ground_state": {"method": "r²SCAN", "program": "dft", "energy_above_hull_meV_per_atom": 50, "magnetic_order": "none"}, "notes_on_the_results": {"notes": ["Without the coupling, neither edge is a threefold level that lies clear of the other bands, so no split-off energy is given.", "Spins at the valence edge: the band's two branches lie 1.5 meV apart. The edge lies 0.035 Å⁻¹ from the zone-boundary point k = (0, 0.5, 0), where time reversal makes them meet, and under 1 meV higher than the band there. Near that point they have no splitting that is linear in k, or one with a coefficient under 0.05 eV Å. The fit gives about 0.021, which is too small to be resolved here.", "Spins at the conduction edge: the band's two branches lie within 1 meV of each other. Near Γ they have no splitting that is linear in k, or one with a coefficient under 0.05 eV Å. The fit gives about 0.008, which is too small to be resolved here.", "The remaining notes are on the crystal's structure and ground state.", "The crystal's relaxation moved far from the starting structure."]}, "run_times": {"this_property": ["r²SCAN+SOC single point with band energies (24 atoms, 18 k-points, with a search for the band edges over many further k-points): 99 s on 16 vCPUs (AMD EPYC)."]}}